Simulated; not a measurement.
{"formula": "Sc2GeSe4", "space_group": "Fd-3m", "property": "point defect", "of": {"defect": "Sc on Ge's site"}, "method": {"name": "DD-RSH-CAM supercell at one k-point, with the atoms held where r²SCAN+rVV10 left them after a search in PBEsol, and corrected for its size", "program": "VASP 6.6.1, with our DFT code for the band gap and the permittivities, and pydefect 0.10.1 for the correction"}, "notes": ["Charges from +1 to −1 were calculated, in a supercell of 56 atoms whose images lie 11.3 Å apart. There, at one mean-value k-point, away from Γ, VASP relaxed eleven defect structures with PBEsol, and then, with r²SCAN+rVV10, the best at each charge that the defect held. A relaxation stops, often at its first step in the second functional, once it is predicted to gain under 4 meV more in the first or 8 meV in the second, and that gain is counted. One that runs out of steps may have up to 50 meV left. The size correction (after Kumagai and Oba) uses a static permittivity of 21.", "Only the nearest neighbours are listed, so longer bonds may be left out.", "A shallow level's depth isn't the hybrid's own, since the model takes its mass and permittivity from the study in r²SCAN."], "caution": "Some of these results are doubtful; see the notes after them.", "values": {"host_band_gap_eV": 1.27, "stable_charges": [1, 0], "transition_levels": [{"charges": "+1/0", "above_valence_band_eV": 1.25, "below_conduction_band_eV": 0.02, "kind": "shallow donor"}]}, "structure": {"origin_choice": 2, "cell": {"a": 11.253}, "sites": [["Sc", "16c", 0, 0, 0], ["Ge", "8b", 0.375, 0.375, 0.375], ["Se", "32e", 0.2402, 0.2402, 0.2402]], "relaxed_in": "r²SCAN+rVV10", "starting_structure": "a calculated one from the Open Quantum Materials Database"}, "ground_state": {"method": "r²SCAN+rVV10", "program": "our DFT code", "energy_above_hull_meV_per_atom": 88, "magnetic_order": "none"}, "notes_on_the_results": {"notes": ["VASP then ran DD-RSH-CAM on two of the defect's structures and on the perfect cell, with the atoms held. Those are the states that were stable in r²SCAN or might become so, with any other spin that lay lowest in PBEsol but that neither of the two could hold, and the hybrid hasn't tested any other charge. The valence-band top is the perfect cell's highest level, moved by r²SCAN's step from its k-point to the true top, and the gap of 1.3 eV is DD-RSH-CAM's by our DFT code. DD-RSH-CAM's share of exact exchange falls from 100% at short range to 8% at long range, which is the inverse of the crystal's electronic permittivity, and is half way between at 0.4 Å.", "As the Fermi level rises through the gap, the defect's charge goes from +1 to 0. (+1/0) is shallow: no deeper state of its electron was found, and a hydrogen-like model with a calculated band mass of 0.66 free-electron masses binds it by roughly 0.02 eV. No negative state was found to be stable in the gap.", "Counting from the valence-band top, the study from r²SCAN+rVV10's energies, in HSE06's gap of 1.2 eV, has (+1/0) shallow, about 0.02 eV from the conduction-band bottom by a hydrogen-like model.", "At a charge of +1, it has 4 Se at 2.56 Å, where Ge had 4 Se at 2.63 Å.", "In DD-RSH-CAM some of the charge is in a band at a charge of 0, so that state is left out.", "Where Sc has a partly filled d or f shell, its levels are less sure, since its structures and spins come from semilocal functionals, and a hybrid too can misplace such a shell. At a charge of −1 the extra electrons spread widely from each of the search's usual starting structures that settled in PBEsol, whose conduction band lies too low. So four distorted starting structures were relaxed again at a k-point where that band lies 0.17 eV higher. None gave a settled structure with those electrons localised in the gap. A DX centre isn't ruled out.", "These further numbers aren't settled. A state at a charge of 0 isn't counted, since some of the charge is in a band. If it is counted, then by DD-RSH-CAM's own states, at +1 and 0, (+1/0) lies 0.05 eV inside the conduction band. The energy of so spread an electron depends on the cell. At its one k-point, the perfect crystal's lowest empty level lies 0.25 eV above the conduction-band bottom, and the electron gains up to 0.13 eV by exchange with itself.", "The remaining notes are on the crystal's structure and ground state.", "Another structure of this formula, one built by analogy in space group Pnma, lies 16 meV per atom below the crystal.", "At its size, the gap in r²SCAN+rVV10 is typically 20 to 40% too narrow, by our tests, and can be under half the real one."], "on_the_method": {"known_error": "This sort of defect wasn't checked systematically, but donors' levels deeper than 0.1 eV were 0.4 eV from measured ones on average, and anion vacancies' 0.2 eV."}}, "run_times": {"this_property": ["Our DFT code, r²SCAN DFPT permittivity and Born charges with their ground state (14 atoms, 4×4×4 k-mesh, 6×6×6 k-mesh for the density and further k-points of its own for the field's response): 46 s on 16 vCPUs (AMD EPYC).", "Our DFT code, RPA@r²SCAN dielectric matrix at one q-point with its ground state (14 atoms, 1 k-point, 1,486 empty bands, 150 eV screening cutoff): 28 s on 16 vCPUs (AMD EPYC).", "Our DFT code, DD-RSH-CAM single point (14 atoms, 4×4×4 k-mesh): 79 s on 16 vCPUs (Intel Xeon 6975P-C).", "Our DFT code, DD-RSH-CAM's screened stand-in single point with band energies (14 atoms, 4×4×4 k-mesh, bands at 2 k-points): 83 s on 16 vCPUs (Intel Xeon 6975P-C).", "Our DFT code, r²SCAN single point, 2 runs (14 atoms): 8 s (3×3×3 k-mesh) and 10 s (5×5×5 k-mesh) on 4 vCPUs (AMD EPYC).", "Our DFT code, r²SCAN single point with band energies, 3 runs (14 atoms, 4×4×4 k-mesh): from 12 s (bands at 15 k-points) to 16 s (bands at 33 k-points) on 4 vCPUs (AMD EPYC), summing to 42 s.", "Our DFT code, HSE06 single point with band energies (14 atoms, 4×4×4 k-mesh, bands at 2 k-points): 1.9 min on 16 vCPUs (AMD EPYC).", "Our DFT code, r²SCAN single point with band energies (14 atoms, 4×4×4 k-mesh, bands at 4 k-points): 9 s on 4 vCPUs (AMD EPYC).", "Our DFT code, r²SCAN DFPT Γ-point phonons, permittivity and Born charges with their ground state (14 atoms, 4×4×4 k-mesh, 6×6×6 k-mesh for the density and further k-points of its own for the field's response): 73 s on 16 vCPUs (AMD EPYC).", "pydefect, finite-size charge corrections, 13 runs: 2 to 4 s each on 4 vCPUs, summing to 30 s.", "Its runs, timed or not, include those on the perfect crystal, and the semilocal search for the defect's structures."]}}